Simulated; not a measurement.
{"formula": "BaSi7P10", "space_group": "P1", "property": "point defect", "of": {"defect": "As on Si's site", "site": ["Si", "1a", 0.4145, 0.2986, 0.7394]}, "method": {"name": "HSE06 supercell at one k-point, with the atoms held where r²SCAN left them after a search in PBEsol, and corrected for its size", "program": "VASP 6.6.1, with our DFT code for the band gap and the permittivities, and pydefect 0.10.1 for the correction", "known_error": "Twenty donors' levels were 0.13 eV from measured ones on average, but the eight deeper than 0.1 eV were 0.3 off and the worst 1.2."}, "notes": ["Only the nearest neighbours are listed, so longer bonds may be left out."], "caution": "Some of these results are doubtful; see the notes after them.", "structure": {"cell": {"a": 6.218, "b": 8.157, "c": 8.203, "alpha": 106.8, "beta": 98.75, "gamma": 105.32}, "sites": [["Ba", "1a", -0.002, 0.0011, 0.0004], ["Si", "1a", 0.0407, 0.825, 0.4482], ["Si", "1a", 0.2354, 0.586, 0.0878], ["Si", "1a", 0.4145, 0.2986, 0.7394], ["Si", "1a", 0.4861, 0.6427, 0.5236], ["Si", "1a", 0.5692, 0.0114, 0.3634], ["Si", "1a", 0.6651, 0.3833, 0.1722], ["Si", "1a", 0.9463, 0.4645, 0.6196], ["P", "1a", 0.1008, 0.3566, 0.8182], ["P", "1a", 0.2087, 0.7265, 0.6459], ["P", "1a", 0.2784, 0.092, 0.4575], ["P", "1a", 0.3527, 0.4327, 0.2535], ["P", "1a", 0.4493, 0.8453, 0.0837], ["P", "1a", 0.5436, 0.1678, 0.9136], ["P", "1a", 0.6659, 0.554, 0.7262], ["P", "1a", 0.7554, 0.9069, 0.5576], ["P", "1a", 0.8352, 0.255, 0.3486], ["P", "1a", 0.9178, 0.6393, 0.1659]], "relaxed_in": "r²SCAN", "starting_structure": "a calculated one from the Open Quantum Materials Database"}, "values": {"host_band_gap_eV": 1.38, "stable_charges": [1, 0], "transition_levels": [{"charges": "+1/0", "above_valence_band_eV": null, "below_conduction_band_eV": null}]}, "ground_state": {"method": "r²SCAN", "program": "our DFT code", "energy_above_hull_meV_per_atom": 0, "magnetic_order": "none"}, "notes_on_the_results": {"notes": ["Charges from +1 to −1 were calculated, in a supercell of 54 atoms whose images lie 9.6 Å apart. There, at one mean-value k-point, away from Γ, VASP relaxed 14 defect structures with PBEsol, and then, with r²SCAN, the best at each charge that the defect held. A relaxation stops, often at its first step in the second functional, once it is predicted to gain under 4 meV more in the first or 8 meV in the second, and that gain is counted. One that runs out of steps may have up to 50 meV left. The size correction (after Kumagai and Oba) uses a static permittivity of 13.2 to 14.4 by axis. Of three sites it is on the one that is lowest at a charge of +1, by 0.07 and 0.27 eV in PBEsol. Its other charges were started only there, and on another site its levels may differ. Of the seven sites that Si has, only three were calculated.", "VASP then ran HSE06 on two of the defect's structures and on the perfect cell, with the atoms held. Those are the states that were stable in r²SCAN or might become so, and the hybrid hasn't tested any other charge. The valence-band top is the perfect cell's highest level, moved by r²SCAN's step from its k-point to the true top, and the gap of 1.4 eV is HSE06's by our DFT code.", "A carrier is widely spread in the hybrid. In so small a cell its exchange with itself and the size correction then make its level too deep, so that isn't settled.", "As the Fermi level rises through the gap, the defect's charge goes from +1 to 0. (+1/0) isn't settled, and came out 1.10 eV above the valence-band top and 0.28 eV below the conduction-band bottom. No negative state was found to be stable in the gap.", "Counting from the valence-band top, the study from r²SCAN's energies, in the same gap, has (+1/0) at 1.13 eV.", "At a charge of +1, it has 4 P at 2.32 to 2.39 Å, where Si had 4 P at 2.19 to 2.30 Å. At a charge of 0, with one unpaired electron and 52% of the atoms' spin on two P and one As, it has 4 P at 2.37 to 2.50 Å, where Si had 4 P at 2.19 to 2.30 Å.", "At a charge of 0 a carrier has a wide orbital, which in so small a cell gains up to 0.12 eV too much by exchange with itself, so it may be bound that much less.", "The remaining notes are on the crystal's structure and ground state.", "At its size, the gap in r²SCAN is typically 20 to 40% too narrow, by our tests, and can be under half the real one."]}, "run_times": {"this_property": ["Our DFT code, r²SCAN single point (18 atoms, 36 k-points): 16 s on 4 vCPUs (AMD EPYC).", "Our DFT code, HSE06 single point with band energies (18 atoms, 45 k-points, bands at 5 k-points): 11 min on 32 vCPUs (AMD EPYC).", "Our DFT code, r²SCAN single point with band energies (18 atoms, 60 k-points, bands at 4 k-points): 9 s on 16 vCPUs (AMD EPYC).", "Our DFT code, r²SCAN DFPT Γ-point phonons, permittivity and Born charges with their ground state (18 atoms, 80 k-points, further k-points of its own for the field's response): 3.5 min on 16 vCPUs (AMD EPYC).", "pydefect, finite-size charge corrections, 14 runs: 2 to 3 s each on 4 vCPUs, summing to 31 s.", "Its runs, timed or not, include those on the perfect crystal, and the semilocal search for the defect's structures."]}}